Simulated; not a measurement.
{"formula": "Ti3Ir", "space_group": "Pm-3n", "property": "core-level shift in X-ray photoemission", "of": {"line": "Ti 2p", "reference": "titanium, in space group 194"}, "method": {"name": "r²SCAN without spin–orbit coupling, with a core electron lifted to the Fermi level on one atom in a supercell of 32 atoms, and the valence electrons relaxed (ΔSCF), with collinear spins in the supercells of both the crystal and the reference. Our own script subtracts the reference crystal's result", "program": "VASP 6.6.1", "known_error": "Our only tests on magnets were ten lines of Fe, Co, Ni, NiO, Co₃Sn₂S₂, CuBi₂O₄ and VN (to which r²SCAN gives moments), of which divalent Cu's lay 1.5 eV below the measured one, and the others from 0.7 below to 0.4 above, while in ionic oxides without moments most lines were about 1 eV too high. Those tests allowed no spin in the references, or in crystals without moments."}, "notes": ["A positive shift is a higher binding energy than the reference's. The initial-state part is from the level's depth in the ground state, and the screening part is positive where the hole is screened less well than in the reference. Satellites, vibrations and surfaces are left out.", "The reference was calculated at its measured structure."], "caution": "The crystal's structure or ground state is in some doubt; see the notes after the results.", "structure": {"cell": {"a": 5.004}, "sites": [["Ti", "6c", 0.25, 0, 0.5], ["Ir", "2a", 0, 0, 0]], "relaxed_in": "r²SCAN", "starting_structure": "a measured one from the Crystallography Open Database"}, "values": {"binding_energy_from_the_fermi_level_eV": 453.55, "binding_energy_shift_eV": -0.25, "initial_state_part_eV": -0.51, "screening_part_eV": 0.26, "counted_from": "the Fermi level", "reference_counted_from": "the Fermi level"}, "ground_state": {"method": "r²SCAN", "program": "our DFT code", "energy_above_hull_meV_per_atom": 0, "magnetic_order": "ferrimagnetic"}, "notes_on_the_results": {"notes": ["The spins were started in the crystal's ferrimagnetic order. The calculated moment on Ti, if it is real, would split the line into a multiplet. That is left out, since the level is averaged over both spins, so a spectrum's tallest peak may lie elsewhere. The hole changes its atom's valence moment from 0.3 to 1.4 μB. A real line then has satellites, and this is the energy of its best screened part.", "In the reference, the hole changes its atom's moment from 0.0 to 2.2 μB, which is part of the screening there.", "The level's depth is from the crystal's own cell, and the screening part from two runs of the supercell with the same settings, with the hole and without. There the hole's atom is a species of its own, and the others may have softer PAW files. In the reference, the hole's atom was started with 2 μB, which lasts only with the hole, and the energy with the hole was minimised directly, since mixing can lose that moment. A first run of the crystal's hole, continued from the ground state, left its atom with under 1 μB, so a second was made in the same way as the reference's. That one is 0.13 eV lower, and is the one taken. The times include both. A moment can lower a hole's energy by tenths of an eV, so this shift shouldn't be set beside one that was calculated without spin. No other start or filling of the orbitals was tried. With the hole, the reference's other atoms take moments of up to 0.4 μB, so its energy may depend somewhat on the supercell's size.", "The remaining notes are on the crystal's structure and ground state.", "DFT often gives a metal weak moments that the real one lacks, so this one's may not be real."]}, "run_times": {"this_property": ["VASP, r²SCAN ground state with its core levels, 2 runs: 37 s (2 atoms, 6,776 k-points) and 3.3 min (8 atoms, 686 k-points, spin-polarised) on 16 vCPUs (AMD EPYC).", "VASP, r²SCAN ΔSCF core-level binding energy from a ground state and a core-hole run, 3 runs (4×4×4 k-mesh, spin-polarised): from 19 min (32 atoms) to 47 min (36 atoms) on 16 vCPUs, summing to 1.9 h.", "Together these used 31 vCPU-hours.", "Its runs, timed or not, include those on its reference."]}}